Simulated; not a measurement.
{"formula": "BaTaS3", "space_group": "Pnma", "property": "electric field gradients and quadrupole couplings", "method": {"name": "r²SCAN", "program": "dft", "known_error": "In our tests on 74 crystals, 83 quadrupole couplings of various elements lay typically 10% from the measured ones, and within 25% four times in five, though small ones can be far off."}, "notes": ["The gradients are for atoms at rest. Vzz is the tensor's principal value of largest size. A coupling is the size of eQVzz/h, for the isotope's tabulated quadrupole moment Q (Stone, IAEA, INDC(NDS)-0833, 2021). A site's number counts its element's sites in the structure's order.", "Spin–orbit coupling is left out, which can move the gradients at and beside Ta. In our tests it moved some heavy elements' by next to nothing, and Bi's in Bi₂Se₃ by over half."], "caution": "Some of these results are doubtful; see the notes after them.", "structure": {"cell": {"a": 6.855, "b": 9.715, "c": 6.877}, "sites": [["Ba", "4c", 0.0134, 0.25, 0.4984], ["Ta", "4a", 0, 0, 0], ["S", "4c", 0.0005, 0.25, 0.9705], ["S", "8d", 0.2319, 0.515, 0.7321]], "relaxed_in": "r²SCAN", "starting_structure": "a calculated one from the Alexandria database"}, "values": {"sites": {"Ba": {"Vzz_1e21_V_per_m2": 2.46, "asymmetry": 0.79, "isotope": "137Ba", "quadrupole_coupling_size_MHz": 14.0, "highest_NQR_line_MHz": 7.7}, "Ta": {"Vzz_1e21_V_per_m2": null}, "S1": {"Vzz_1e21_V_per_m2": 3.08, "asymmetry": 0.17, "Vzz_axis": "along b (towards a neighbouring Ta)", "isotope": "33S", "quadrupole_coupling_size_MHz": 5.17, "highest_NQR_line_MHz": 2.6}, "S2": {"Vzz_1e21_V_per_m2": 3.1, "asymmetry": 0.25, "Vzz_axis": "towards a neighbouring Ta", "isotope": "33S", "quadrupole_coupling_size_MHz": 5.2, "highest_NQR_line_MHz": 2.62}}}, "ground_state": {"method": "r²SCAN", "program": "dft", "energy_above_hull_meV_per_atom": 76, "magnetic_order": "none"}, "notes_on_the_results": {"notes": ["In 10²¹ V/m², Vzz comes out as −1.35 (asymmetry 0.10) at Ta. That isn't given as a value, since it changes much with the k-points.", "By Löwdin's projections, S1's p orbital along the axis of Vzz holds 1.49 electrons, and the two across it 1.59 each on average; S2's p orbital along the axis of Vzz holds 1.49 electrons, and the two across it 1.60 each on average. These counts move charge from anions to cations, so they compare only between sites with like neighbours, and to about 0.03 electron. In our tests an imbalance of under 0.2 electron followed the gradient poorly.", "At Ba, a coarser mesh of k-points may change the gradient by up to a quarter, or by 0.04 × 10²¹ V/m² where it is small.", "The remaining notes are on the crystal's structure and ground state.", "Another structure of this formula, a measured one (COD 4343774) in space group P6_3/mmc, lies 62 meV per atom below the crystal."]}, "run_times": {"this_property": ["r²SCAN single point with electric field gradients, 2 runs (20 atoms): 22 s (200 k-points) and 27 s (420 k-points) on 16 vCPUs (Intel Xeon).", "r²SCAN single point (20 atoms, 200 k-points): 31 s on 16 vCPUs (Intel Xeon).", "Together these used 21 vCPU-minutes."]}}